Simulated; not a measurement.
{"formula": "C10H16ClNO", "space_group": "P2_1", "property": "orbital make-up of the electronic states", "method": {"name": "r²SCAN+rVV10, with Löwdin's projections of the states", "program": "our DFT code", "known_error": "In our tests on 61 crystals, our DFT code and VASP agreed within 0.05 eV on a centre and 1 point on a share nine times in ten, but another choice of orbitals often changes a share by 10 to 60% of itself, and typically moves a centre by 0.1 eV, or by 0.3 for an early metal's d and 0.7 for a metal's p."}, "notes": ["Our DFT code projects the states on free atoms' orbitals, made orthogonal by Löwdin's method, and our own script averages over energy, so counts and shares are approximate.", "A shell's centre is the mean energy of the middle 80% of its filled states, over all its element's atoms, and its marks are the means around their 10% and 90% points. Its count includes its share of the bonds, so a formally empty shell has one too.", "What a shell has below the lowest energy that is counted, as in the 2s bands of N, O and F, is left out, so its count can be short.", "Energies are from the valence-band top, and states are counted down to −12 eV. A shell may have gaps between its marks, so its centre is a mean and needn't be a level. Weight in a distant band can pull a mark far out, and the centre too.", "The shares of the highest filled and the lowest empty state are means over any states that are degenerate with them. Those within 0.3 eV can differ, since a flatter band nearby can outweigh that state.", "The rest of the states lies in shells that aren't named, such as most elements' outer s, or in no orbital, as between the atoms.", "The remaining notes are on the crystal's structure and ground state.", "In a crystal of molecules, the gap in r²SCAN+rVV10 was typically 35 to 45% narrower than by G₀W₀ in our tests."], "values": {"filled_shells": {"C 2p": {"electrons_per_atom": 2.9, "centre_eV": -4.4, "lower_mark_eV": -8.6, "upper_mark_eV": -0.8}, "H 1s": {"electrons_per_atom": 0.6, "centre_eV": -5.27, "lower_mark_eV": -9.7, "upper_mark_eV": -2.6}, "O 2p": {"electrons_per_atom": 4.8, "centre_eV": -3.66, "lower_mark_eV": -8.4, "upper_mark_eV": -0.9}, "N 2p": {"electrons_per_atom": 3.5, "centre_eV": -7.15, "lower_mark_eV": -9.7, "upper_mark_eV": -3.3}, "Cl 3p": {"electrons_per_atom": 5.7, "centre_eV": -0.93, "lower_mark_eV": -1.7, "upper_mark_eV": -0.7}}, "shares_within_0.3_eV_of_the_valence_band_top_percent": {"C 2p": 84, "Cl 3p": 6, "O 2p": 5, "H 1s": 3, "the rest": 1}, "shares_within_0.3_eV_of_the_conduction_band_bottom_percent": {"C 2p": 88, "H 1s": 2, "the rest": 9}, "shares_of_the_highest_filled_state_percent": {"C 2p": 87, "Cl 3p": 6, "O 2p": 4, "H 1s": 2, "the rest": 1}, "shares_of_the_lowest_empty_state_percent": {"C 2p": 87, "H 1s": 2, "the rest": 11}}, "structure": {"cell": {"a": 7.135, "b": 6.122, "c": 12.126, "beta": 101.09}, "sites": [["C", "2a", 0.0438, 0, 0.3112], ["C", "2a", 0.1649, 0.3173, 0.9899], ["C", "2a", 0.2114, 0.6071, 0.456], ["C", "2a", 0.1972, 0.1623, 0.9119], ["C", "2a", 0.2235, 0.2769, 0.1043], ["C", "2a", 0.2277, 0.8812, 0.3041], ["C", "2a", 0.288, 0.9667, 0.9483], ["C", "2a", 0.3143, 0.0816, 0.1412], ["C", "2a", 0.3463, 0.9265, 0.0624], ["C", "2a", 0.3757, 0.0287, 0.2645], ["H", "2a", 0.015, 0.5742, 0.7698], ["H", "2a", 0.0715, 0.1299, 0.3736], ["H", "2a", 0.0633, 0.3895, 0.667], ["H", "2a", 0.0666, 0.6579, 0.4591], ["H", "2a", 0.0941, 0.4703, 0.9628], ["H", "2a", 0.1567, 0.193, 0.8225], ["H", "2a", 0.1983, 0.3971, 0.1655], ["H", "2a", 0.2102, 0.4711, 0.3982], ["H", "2a", 0.2011, 0.7409, 0.2474], ["H", "2a", 0.2859, 0.5598, 0.5395], ["H", "2a", 0.3288, 0.9143, 0.4774], ["H", "2a", 0.3155, 0.847, 0.8873], ["H", "2a", 0.4187, 0.7747, 0.0905], ["H", "2a", 0.4537, 0.7362, 0.4128], ["H", "2a", 0.5, 0.3076, 0.3236], ["H", "2a", 0.5102, 0.9362, 0.2749], ["O", "2a", 0.3966, 0.2119, 0.3369], ["N", "2a", 0.3171, 0.7913, 0.4172], ["Cl", "2a", 0.3058, 0.0734, 0.6306]], "relaxed_in": "r²SCAN+rVV10", "starting_structure": "a measured one from the Crystallography Open Database"}, "ground_state": {"method": "r²SCAN+rVV10", "program": "our DFT code", "energy_above_hull_meV_per_atom": 128, "magnetic_order": "none"}, "run_times": {"this_property": ["Our DFT code, r²SCAN+rVV10 single point with density of states (58 atoms, 48 k-points, 360-point k-mesh for the density of states): 2.9 min on 16 vCPUs (Intel Xeon)."]}}